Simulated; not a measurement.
{"formula": "K2DySbTe4", "space_group": "P2/m", "property": "effective masses", "method": {"name": "r²SCAN+rVV10 without spin–orbit coupling or phonons, as the bare bands' conductivity masses, averaged over each edge's carriers at 300 K", "program": "Our DFT code and BoltzTraP2 26.3.1", "known_error": "We have no test with 4f electrons in the core, and in our tests against HSE06 with spin–orbit coupling, r²SCAN's mean masses were 8% off for the electrons of 12 semiconductors and 13% off for the holes of nine, which were mostly too light."}, "notes": ["A carrier's mass is the harmonic mean over directions.", "The distance to the next band is the least at one k-point, among the states within 0.1 eV of the edge.", "Spin–orbit coupling on its heavy atoms can change the masses markedly.", "Real 4f levels, which are left out, can lie within the gap, and then take the place of a band edge.", "Coordinates of k are in the reciprocal axes of the conventional cell.", "The remaining notes are on the crystal's structure and ground state.", "Dy is calculated as trivalent, with its 4f electrons held in the core, so their moment and levels are left out. Its PAW file is pslibrary's, regenerated with an added f projector that was set by agreement with VASP.", "The gap in r²SCAN+rVV10 is typically 20 to 30% too narrow, by our tests.", "With spin–orbit coupling a gap in r²SCAN+rVV10 is usually too narrow, so it needn't be nearer the real one than the gap without.", "The ground state's values with spin–orbit coupling are our DFT code's without it, plus the changes that VASP finds in r²SCAN, since our DFT code can't add it with our PAW files that hold 4f electrons in the core."], "caution": "The crystal's structure or ground state is in some doubt; see the notes after the results.", "structure": {"cell": {"a": 7.772, "b": 4.449, "c": 8.487, "beta": 107.46}, "sites": [["K", "1a", 0, 0, 0], ["K", "1e", 0.5, 0.5, 0], ["Dy", "1f", 0, 0.5, 0.5], ["Sb", "1g", 0.5, 0, 0.5], ["Te", "2m", 0.237, 0, 0.7095], ["Te", "2n", 0.2632, 0.5, 0.2908]], "relaxed_in": "r²SCAN+rVV10", "starting_structure": "a calculated one from the Alexandria database"}, "values": {"electron_mass_mₑ": 0.26, "electron_masses_by_direction_mₑ": {"along b": 0.15, "at 3° from a": 0.31, "at 3° from the normal to the ab plane": 0.63}, "electron_density_of_states_mass_mₑ": 0.31, "effective_density_of_conduction_states_at_300_K_per_cm3": 4.4e+18, "conduction_bottom_at": "zone-boundary point k = (0.5, 0, 0)", "distance_to_the_next_conduction_band_eV": 0.63, "hole_mass_mₑ": 0.88, "hole_masses_by_direction_mₑ": {"along a": 0.43, "along b": 1.0, "normal to the ab plane": 9.3}, "hole_density_of_states_mass_mₑ": 2.2, "effective_density_of_valence_states_at_300_K_per_cm3": 8.5e+19, "valence_top_at": "zone-boundary point k = (0, 0.5, 0)", "distance_to_the_next_valence_band_eV": 0.25}, "ground_state": {"method": "r²SCAN+rVV10", "program": "our DFT code", "energy_above_hull_meV_per_atom": 3, "magnetic_order_without_4f_moments": "none"}, "notes_on_the_results": {"notes": ["The remaining notes are on the crystal's structure and ground state.", "The ground state's band edges weren't searched for again with spin–orbit coupling, so its gap with that may be too wide."]}, "run_times": {"this_property": ["Our DFT code, r²SCAN+rVV10 single point with band energies, 6 runs (8 atoms, 32 k-points): from 11 s (bands at 63 k-points) to 25 s (bands at 280 k-points) on 16 vCPUs (Intel Xeon), summing to 95 s.", "BoltzTraP2, band interpolation and Boltzmann transport (8 atoms, 3 bands, 632 irreducible k-points): 46 s on 4 vCPUs (AMD EPYC).", "Together these used 28 vCPU-minutes."]}}